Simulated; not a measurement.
{"formula": "BaSrAg", "space_group": "I4mm", "property": "magnetic ground state among collinear orders", "method": {"name": "r²SCAN", "program": "dft", "known_error": "On metals with no moment on V to Ni or in an f shell in our tests, it told rightly whether a magnet has a net moment or is an antiferromagnet in 4 of 7, gave moments to 7 of 18 that have no magnetic order, and made weak magnets' moments several times too large. Its competing phases and elements may have used any of our builds. Put on one zero, their energies agreed within 0.13 meV per atom in nine of ten, but about one magnetic run in fifty ended in another state."}, "notes": ["The moments are spins alone, and a site's is that within a sphere whose radius is about 0.4 of its atom's shortest bond.", "The polarisation is averaged over about 0.1 eV."], "caution": "Some of these results are doubtful; see the notes after them.", "values": {"magnetic_order": "ferromagnetic", "kind_of_order_is_decided_in_this_method": false, "net_moment_μB_per_formula_unit": 0.13, "magnetisation_T": 0.012, "site_moments_μB": {"Sr": 0.04}, "spin_polarisation_at_fermi_level_percent": 4, "list_of_orders": [{"order": "parallel spins", "energy_meV_per_magnetic_atom": -17.8}, {"order": "no moments", "energy_meV_per_magnetic_atom": 0}]}, "structure": {"cell": {"a": 4.056, "c": 14.872}, "sites": [["Ba", "2a", 0, 0, 0], ["Sr", "2a", 0, 0, 0.2581], ["Ag", "2a", 0, 0, 0.6378]], "relaxed_in": "r²SCAN", "starting_structure": "a calculated one from the Alexandria database"}, "ground_state": {"method": "r²SCAN", "program": "dft", "energy_above_hull_meV_per_atom": 32}, "notes_on_the_results": {"notes": ["By their coarse meshes of k-points, the list's energies can be several meV off.", "The magnetic order is undecided, since no order with opposed spins was tried. The values are for parallel spins. DFT often gives a metal weak moments that the real one lacks, so this one's may not be real.", "This is the lowest state found from two collinear starts. The list's distances and energies, per Sr, are from rougher runs with fewer k-points, on the structure relaxed from parallel spins. With the two compared states relaxed and with the full k-points, the best other state lies 16.6 meV per Sr higher."]}}